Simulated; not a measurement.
{"formula": "TiSn2O4", "space_group": "P4_2/mbc", "property": "elastic stiffness", "method": {"name": "r²SCAN, from the stresses under strains of about 1% with the atoms relaxed, at 0 K", "program": "dft", "known_error": "In our tests of r²SCAN on semiconductors and insulators without moments, the bulk modulus was typically 6% from the measured one (167 crystals), and the shear modulus 4%, mostly too high (57)."}, "notes": ["The constants are the independent ones, in Voigt's notation, with x along a and y in the plane of a and b.", "The values leave out spin–orbit coupling.", "The remaining notes are on the crystal's structure and ground state.", "The gap in r²SCAN is typically 20 to 30% too narrow, by our tests."], "caution": "Some of these results are doubtful; see the notes after them.", "values": {"bulk_modulus_GPa": null, "shear_modulus_GPa": null, "young_modulus_GPa": null, "poisson_ratio": null, "elastically_stable": null, "elastic_constants_GPa": {"C11": 84.3, "C12": 84.0, "C13": 37.1, "C33": 188, "C44": 23.6, "C66": 47.8}, "density_g_per_cm3": 5.38}, "structure": {"cell": {"a": 8.533, "c": 5.923}, "sites": [["Ti", "4d", 0, 0.5, 0.25], ["Sn", "8h", 0.148, 0.1633, 0], ["O", "8g", 0.3366, 0.8366, 0.25], ["O", "8h", 0.0979, 0.6192, 0]], "relaxed_in": "r²SCAN", "starting_structure": "a calculated one from the Materials Project"}, "ground_state": {"method": "r²SCAN", "program": "dft", "energy_above_hull_meV_per_atom": 22, "magnetic_order": "none"}, "notes_on_the_results": {"notes": ["Hill's mean would give a bulk modulus of 73.9 GPa and a shear modulus of 16.6 GPa. Those may be far off, and don't count as results, since a strain in the proportions ε₁ = 1, ε₂ = −1 costs too little to tell whether the crystal is mechanically stable."]}, "run_times": {"this_property": ["r²SCAN relaxation in a fixed cell for the elastic constants, 5 runs (28 atoms, 54 k-points): from 32 s (6 steps) to 80 s (7 steps) on 16 vCPUs, summing to 4.5 min."]}}